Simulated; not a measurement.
{"step": "SiHI3* → SiHI2* + I*", "face": "NiSi(010)", "about": "Part of a network of reactions for the thermal atomic layer deposition of NiSi on itself. The slab was cut from the crystal at rev-vdW-DF2's lattice (a = 5.156, b = 3.364, c = 5.600 Å), and is 6.7 Å thick, with its lowest 40% of atoms held and Ni and Si outermost. In rev-vdW-DF2 its surface energy is 16% above that of the lowest face that was tried, (111), at chemical potentials midway between those of the film's equilibria with its two neighbouring solids. In rev-vdW-DF2's tests of this slab with Cl, CO and an adatom, a finer k-mesh than the energies' moved an energy of adsorption by up to 0.01 eV (0.9%), a wider cell (where the site was the same) by 0.05 eV (3.9%), and more held layers by 0.03 eV (2.3%), where the percentages are of those energies' mean size. Large adsorbates in the wide cell also shift the top atoms sideways, by up to 0.5 Å, which those tests don't cover. ", "method": "Plane-wave PAW DFT in our DFT code. rev-vdW-DF2 made the structures and vibrations, from starts that learned potentials proposed, and r²SCAN+rVV10, optB88-vdW and RPBE are single points on those structures. optB88-vdW is close kin to rev-vdW-DF2, so their agreement shows little, and RPBE has no dispersion, so it binds large fragments too weakly. A star marks what is adsorbed. Each fragment is alone in its cell on a clean face, where a film that grows is crowded and rough. Energies are electronic, with no zero-point energy unless they say so. The slab is Ni40Si40, with its lowest 32 atoms held, in a cell of 1.16 nm² by 22.5 Å, with a dipole correction. Its k-mesh is 2×2 shifted for structures and 3×3 shifted for energies, which are extrapolated from a Gaussian smearing of 0.2 eV. Each energy had a search for lower electronic states. rev-vdW-DF2's also tested for a magnet, and the other methods have spin only where it found one. Wavenumbers are with the slab held still, so by the reduced mass the stretch of a bond to one of its atoms is too low, by up to about half where that atom is much the lighter. Reactants and products are each at their lowest found, and apart, from runs that aren't among those timed here. For a metal complex that any cycle doses, a whole silane, H2, O2, O3 and N2O, that is only among the forms in which it lands from the gas. Free molecules and solids were relaxed in rev-vdW-DF2 too, in cells and meshes of their own, and each method has one cutoff for them and the slab. Atoms count as bonded within 1.22 times the sum of their covalent radii plus 0.1 Å, and hollows of different stacking aren't told apart.", "search": "The learned potential PET-MAD began 18 scans and 40 guesses with the bonds half made, and refined the lowest, which it also tried at 24 other places. Another learned potential climbed from 32 copies of the lowest tops. DFT tried 1 of the lowest paths, and a lower one may exist. Moves between sites and conformers are taken to be faster than the step. One calculator jumped between all these structures, which is the likely cause of any warning on its trajectory's energy.", "known_errors": ["Against 15 barriers of small molecules on Ru, Rh, Ir and NiAl, derived from measurements (three are those of functionals that match molecular beams, one of them RPBE), the mean absolute error was 0.41 eV (46% of the mean size) in rev-vdW-DF2, 0.50 (55%) in r²SCAN+rVV10, 0.35 (39%) in optB88-vdW and 0.16 (18%) in RPBE. On average rev-vdW-DF2 put the 7 from the gas 0.56 eV (77%) too low, the 5 splittings on the surface 0.29 eV (31%) too low and the 3 recombinations 0.28 eV (22%) too high. In rev-vdW-DF2, 29 differences between them of over 0.2 eV (0.87 on average) were 58% off, and 86% had the right sign. So rev-vdW-DF2 missed our pass mark (0.2 eV and 25%, with differences under 50% off and 85% right in sign). RPBE met it. Trends between faces are barely tested. No measured case had a halogen, a precursor or a large ligand, or was on Mo or a silicide.", "A random 162 steps were searched again on PET-MAD alone, about three times as hard and from another seed. In rev-vdW-DF2 its top was over 0.1 eV lower (about 14% of a typical barrier) in 24, and that much higher in 11. Only 10 of the lower ones were converged saddles that lead to the products, and those were at most 0.5 eV lower.", "As a test of the program alone, VASP made r²SCAN+rVV10 single points on the same structures for 1099 steps of smaller fragments without spin. Its barriers differed from our DFT code's by a mean 0.004 eV (0.6% of their mean size), and by at most 0.03."], "outcome": "The top is a saddle that was converged on DFT's forces, with a negative curvature along its mode. DFT relaxations from its two sides gave the structures before and after it. Those could stop at 0.05 eV/Å, so either may be a shelf and no true minimum.", "top_above_the_free_molecule_eV": {"rev-vdW-DF2": -2.33, "r²SCAN+rVV10": -2.52, "optB88-vdW": -2.29, "RPBE": -0.67, "range": "1.85 eV, 95% of their mean size (0.23 eV without RPBE)", "signs": "agree"}, "rates": {"about": "By transition-state theory, at kT/h over the highest in free energy of the top and the two sides, with no tunnelling, diffusion or count of equivalent paths. Where two fragments meet, a constant is per site, and is to be multiplied by both coverages. The adsorbate's atoms vibrate harmonically on a rigid slab, with imaginary modes and those under 50 cm⁻¹ raised to that, which understates the entropy of what is loosely bound.", "°C": [200, 300, 400], "backward": {"rev-vdW-DF2_zero_point_change_to_the_top_eV": 0.0, "rev-vdW-DF2_prefactor_over_the_top_at_300_°C_per_s": "1.3e+12", "log10_rate_constant_per_s": {"rev-vdW-DF2": [10.8, 11.0, 11.2], "r²SCAN+rVV10": [10.8, 11.1, 11.2], "optB88-vdW": [11.2, 11.4, 11.5], "RPBE": [10.6, 10.8, 11.0], "range": [0.6, 0.6, 0.5], "range_without_RPBE": [0.4, 0.4, 0.3]}}}, "in_rev-vdW-DF2": {"apart": {"I*": "I to 1 Ni and 2 Si", "SiHI2*": "I to 2 Ni; Si to 2 Ni; I to 1 Si"}, "along_the_path": {"before": {"eV_against_the_top_on_the_structures_mesh": -0.13, "parting_Si2–I4_Å": 2.6, "bonded": "I to 1 Ni and 2 Si; Si to 1 Si; I to 1 Ni (×2)"}, "top": {"eV_against_the_top_on_the_structures_mesh": 0.0, "parting_Si2–I4_Å": 3.33, "bonded": "I to 1 Ni and 1 Si; Si to 1 Si; I to 1 Ni (×2)"}, "after": {"eV_against_the_top_on_the_structures_mesh": -0.09, "parting_Si2–I4_Å": 3.95, "bonded": "I to 1 Ni (×2); Si to 1 Si; I to 2 Ni"}}, "at_the_top": {"bonds_to_the_slab_Å": {"I1–Si(s)": [2.94], "I1–Ni(s)": [3.01], "Si2–Si(s)": [2.35], "I4–Ni(s)": [2.61], "I5–Ni(s)": [2.68]}, "own_bonds_Å": {"I1–Si2": 2.63, "Si2–H3": 1.49, "Si2–I5": 2.54}, "bader_charge_e": -0.54, "bader_charges_e": {"I1": -0.34, "Si2": 1.09, "H3": -0.61, "I4": -0.33, "I5": -0.35}, "work_function_eV": {"clean": 5.01, "with_it": 4.59}, "d_band_centre_of_the_bonded_atoms_when_clean_eV": -1.77, "largest_move_of_a_slab_atom_Å": 0.26, "wavenumbers_cm-1": "35i 28 40 47 55 62 73 87 97 193 249 311 583 616 2133", "structure_Å": "I1 0.00 0.00 2.27; Si2 0.17 2.63 2.22; H3 -0.52 2.88 3.52; I4 -0.98 5.75 2.20; I5 2.67 2.81 2.64; Si(s) 1.70 0.36 -0.10; Ni(s) -1.89 -0.54 -0.01; Si(s) -0.55 2.99 0.01; Ni(s) -2.06 4.70 0.06; Ni(s) 3.20 2.09 0.11"}}, "notes": ["SiHI3* has no energy, as it relaxed to SiHI2* + I*."], "run_times": ["a search for a fragment's poses with the learned potential PET-MAD (85 atoms): 531 s on 16 vCPUs (AMD EPYC).", "a search for a step's saddles with the learned potential PET-MAD (85 atoms): 531 s on 16 vCPUs (AMD EPYC).", "rev-vdW-DF2 search for a saddle and its ends in our DFT code, with the learned potential PET-MAD choosing the steps, 4 runs (85 atoms): 235 to 534 s each on 16 vCPUs (AMD EPYC, Intel Xeon).", "rev-vdW-DF2 relaxation of a slab in our DFT code (80 atoms): 40 s on 16 vCPUs (Intel Xeon).", "rev-vdW-DF2 single point on a slab in our DFT code, with a search for lower electronic states, 3 runs (80 to 85 atoms): 25 to 288 s each on 16 vCPUs (AMD EPYC, Intel Xeon).", "r²SCAN+rVV10 single point on a slab in our DFT code, with a search for lower electronic states, 2 runs (80 to 85 atoms): 186 to 243 s each on 16 vCPUs (Intel Xeon).", "optB88-vdW single point on a slab in our DFT code, with a search for lower electronic states, 2 runs (80 to 85 atoms): 36 to 48 s each on 16 vCPUs (AMD EPYC, Intel Xeon).", "RPBE single point on a slab in our DFT code, with a search for lower electronic states, 2 runs (80 to 85 atoms): 28 to 52 s each on 16 vCPUs (AMD EPYC).", "searches for saddles and their ends with a learned potential, and not DFT (85 atoms): 16 s on one shared H100.", "rev-vdW-DF2 force constants of an adsorbate by finite differences in our DFT code (85 atoms): 1,178 s on 16 vCPUs (Intel Xeon)."]}